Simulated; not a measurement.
{"material": "amorphous Ti₅₂Si₃₀La₁₈ oxide", "nominal_atomic_percent": {"La": 6.19, "O": 65.64, "Si": 10.31, "Ti": 17.87}, "how_its_cells_were_made": "The learned potential PET-MAD-S 1.6 cooled 6 melts of about 98 atoms (starting temperature 3700 to 4000 K) at 81 to 89 K/ps, with its pressure corrected to DFT's, to 45% of their starting temperature, and then to 300 K in a few ps. VASP, in r²SCAN+rVV10 without spin, then relaxed each glass's atoms and volume at 0 K. Springs kept the hot anions from pairing. So fast a quench leaves more disorder than a real glass has, and the composition may really crystallise or unmix.", "cell": "Number 1 of 6. One cell's values scatter about the glass's.", "atoms_in_the_cell": {"La": 6, "O": 65, "Si": 10, "Ti": 18}, "structure": {"method": "A learned potential's quench, last relaxed in r²SCAN+rVV10 by our DFT code.", "cubic_cell_side_angstrom": 10.708, "positions_angstrom": {"La": [[8.12, 2.04, 6.01], [2.85, 0.39, 10.48], [4.4, 7.25, 9.15], [7.17, 1.87, 10.44], [5.25, 9.07, 1.89], [8.71, 8.08, 9.61]], "O": [[7.31, 6.09, 8.95], [0.8, 9.67, 0.69], [5.26, 5.92, 10.7], [4.98, 0.03, 9.51], [9.23, 1.15, 4.08], [10.46, 2.3, 6.63], [6.44, 2.48, 3.57], [5.93, 7.9, 5.21], [6.8, 10.49, 6.1], [10.7, 5.67, 6.46], [1.06, 2.42, 2.65], [7.94, 6.4, 6.03], [7.0, 7.65, 2.87], [0.15, 8.52, 5.32], [1.09, 0.22, 4.34], [8.69, 4.07, 7.52], [10.66, 4.95, 2.16], [1.34, 5.66, 4.28], [8.45, 9.0, 4.56], [9.75, 0.89, 1.4], [8.19, 6.25, 0.82], [10.43, 9.42, 2.95], [0.91, 4.06, 8.04], [9.37, 1.89, 9.04], [2.75, 4.98, 2.0], [2.78, 6.15, 7.28], [10.45, 9.84, 8.79], [2.76, 8.8, 4.68], [1.87, 7.62, 2.38], [5.95, 3.04, 8.78], [5.35, 5.99, 7.21], [3.32, 0.67, 5.39], [2.92, 10.34, 2.36], [2.19, 8.9, 9.28], [8.53, 3.28, 2.34], [5.39, 0.17, 4.11], [5.65, 0.83, 1.6], [2.77, 2.59, 0.42], [6.47, 3.82, 6.33], [5.36, 1.61, 6.6], [7.64, 10.5, 9.44], [0.43, 7.63, 7.78], [9.59, 6.61, 3.92], [6.22, 8.6, 10.5], [6.28, 8.71, 8.04], [2.04, 6.4, 9.87], [3.51, 8.36, 0.51], [3.94, 3.82, 7.0], [0.3, 3.86, 10.7], [10.1, 5.73, 9.26], [4.51, 7.03, 2.89], [8.47, 4.01, 10.28], [10.07, 3.93, 4.5], [3.85, 2.17, 3.23], [10.62, 7.16, 0.53], [8.76, 8.32, 7.2], [8.76, 9.1, 1.24], [1.68, 9.88, 6.94], [1.96, 3.09, 5.2], [4.37, 9.68, 6.56], [6.35, 3.79, 1.18], [6.8, 5.05, 3.56], [1.44, 1.21, 8.79], [9.57, 0.09, 6.48], [4.09, 5.64, 4.89]], "Si": [[10.56, 5.3, 3.73], [6.99, 3.73, 2.67], [6.22, 9.76, 9.33], [5.18, 0.21, 5.79], [5.35, 3.07, 7.29], [5.28, 1.42, 3.05], [10.11, 10.01, 1.44], [1.03, 9.06, 8.19], [2.9, 9.87, 5.89], [4.0, 5.39, 6.51]], "Ti": [[9.91, 5.47, 0.5], [2.8, 6.18, 3.26], [10.08, 10.15, 4.92], [10.59, 0.92, 8.09], [1.68, 3.62, 1.22], [5.78, 6.52, 4.06], [7.14, 8.7, 6.33], [8.7, 8.06, 3.0], [9.83, 7.24, 6.08], [1.75, 7.86, 0.34], [7.25, 5.33, 7.25], [1.77, 9.36, 3.22], [0.54, 3.8, 6.11], [1.11, 5.88, 8.29], [6.87, 5.27, 10.65], [2.3, 1.74, 4.1], [9.88, 2.17, 2.78], [9.78, 3.75, 8.97]]}}, "density": {"method": "The volume that VASP's r²SCAN+rVV10 gave after the learned potential's quench.", "known_error": "It was 4% from the measured density (root mean square) in 45 oxide glasses and dense films.", "g_per_cm3": 4.08}, "thermal_conductivity": {"method": "Calculated by the harmonic theory of Allen and Feldman, in r²SCAN+rVV10 without spin, by our plane-wave PAW DFT code. That relaxed the cell's atoms again at its volume, to 0.003 eV/Å, and found its force constants by perturbation theory, at 500 eV and Γ. They were interpolated to 4×4×4 wavevectors, with the long-ranged forces of the Born charges. A mode's diffusivity sums its couplings to the others by the heat flux, and we gave that sum's delta function a Gaussian's standard deviation of 1.2 meV, which is four spacings of the lower half of the modes. The modes have Bose–Einstein statistics, and the structure is frozen at every temperature. Anharmonicity, the long free paths of sound waves, any electrons' heat and a film's interfaces are left out.", "known_error": "It usually reads low, and it failed its check on films. For about 55 bulk oxide glasses at room temperature, it gave a median 0.8 of the measured value, and 0.65 to 1.1 for eight in ten. About a quarter of those were measured as diffusivities, which we multiplied by our own heat capacities. For 19 oxide and nitride films the median was 0.8 too, but that range was 0.5 to 1.6, and it predicted the changes between one laboratory's films no better than assuming none. In–Zn and In–Ga–Zn oxides read 0.45 to 0.75, and no oxide of Hf or Zr could be checked. Other temperatures are nearly unchecked, and the cold values can be much lower still, as Si₃N₄'s was at 100 K.", "at_300_k_w_per_m_k": 0.903, "along_x_y_and_z_at_300_k_w_per_m_k": [0.899, 0.954, 0.856], "by_temperature_w_per_m_k": {"100 K": 0.424, "150 K": 0.605, "200 K": 0.736, "250 K": 0.832, "300 K": 0.903, "400 K": 0.996, "500 K": 1.05, "600 K": 1.08}}, "dielectric_response": {"method": "Perturbation theory in r²SCAN+rVV10 by our DFT code, on a shifted 2×2×2 mesh, with the ions' part from the harmonic modes at Γ. One soft mode can dominate that part in a cell.", "known_error": "These weren't themselves checked against measurements. In 356 oxide cells both constants were a median 2% above those of a method in VASP, whose static constant erred by about 25% against measured oxides. That one was 1.6 to 1.8 times too high for five of nine films with much La or Zr, and only 0.4 to 0.6 of the four highest measured constants, those of Nb₂O₅, SrTa₂O₆, LaLuO₃ and a bismuth borate.", "electronic_dielectric_constant": 4.18, "static_dielectric_constant": 18.6, "mean_born_charges_e": {"La": 4.39, "O": -2.28, "Si": 3.62, "Ti": 4.75}}, "run_times": ["r²SCAN+rVV10 relaxation, perturbation theory with a field and Allen–Feldman sums in our DFT code (99 atoms): 458 s on 16 vCPUs (AMD EPYC)."]}